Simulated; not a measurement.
{"step": "TaNCl3* + H* → TaNCl2* + HCl*", "face": "ε-TaN(10-11)", "about": "Part of a network of reactions for the thermal atomic layer deposition of TaN on itself. The slab was cut from the crystal at rev-vdW-DF2's lattice (a = 5.210, c = 2.913 Å), and is 9.2 Å thick, with its lowest 58% of atoms held and N outermost. In rev-vdW-DF2 it had the lowest surface energy of 12 endings with the film's own formula, of 4 low-index faces that aren't polar, each in its smallest cell. In rev-vdW-DF2's tests of this slab with Cl, CO and an adatom, a finer k-mesh than the energies' moved an energy of adsorption by up to 0.02 eV (0.7%), a wider cell (where the site was the same) by 0.006 eV (0.3%), and more held layers by 0.03 eV (1.1%), where the percentages are of those energies' mean size. Vibrations are taken on a rigid slab, so by the reduced mass the stretch of a bond to one of its N, other than H's, can be a quarter or more too low. The film is taken to be this form of the crystal, though it may grow in another, or be amorphous.", "method": "Plane-wave PAW DFT in our DFT code. rev-vdW-DF2 made the structures and vibrations, from starts that learned potentials proposed, and r²SCAN+rVV10, optB88-vdW and RPBE are single points on those structures. optB88-vdW is close kin to rev-vdW-DF2, so their agreement shows little, and RPBE has no dispersion, so it binds large fragments too weakly. A star marks what is adsorbed. Each fragment is alone in its cell on a clean face, where a film that grows is crowded and rough. Energies are electronic, with no zero-point energy unless they say so. The slab is Ta48N48, with its lowest 56 atoms held, in a cell of 1.12 nm² by 25 Å, with a dipole correction. Its k-mesh is 2×2 shifted for structures and 3×3 shifted for energies, which are extrapolated from a Gaussian smearing of 0.2 eV. Each energy had a search for lower electronic states. rev-vdW-DF2's also tested for a magnet, and the other methods have spin only where it found one. Wavenumbers are with the slab held still, so by the reduced mass the stretch of a bond to one of its atoms is too low, by up to about half where that atom is much the lighter. Reactants and products are each at their lowest found, and apart, from runs that aren't among those timed here. Atoms count as bonded within 1.22 times the sum of their covalent radii plus 0.1 Å, and hollows of different stacking aren't told apart.", "search": "The learned potential PET-MAD began 36 scans and 80 guesses with the bonds half made, and refined the lowest. DFT tried 1 of the lowest paths, and a lower one may exist. Moves between sites and conformers are taken to be faster than the step. One calculator jumped between all these structures, which is the likely cause of any warning on its trajectory's energy.", "known_errors": ["Against 15 barriers of small molecules on Ru, Rh, Ir and NiAl, derived from measurements (three are those of functionals that match molecular beams, one of them RPBE), the mean absolute error was 0.41 eV (46% of the mean size) in rev-vdW-DF2, 0.50 (55%) in r²SCAN+rVV10, 0.35 (39%) in optB88-vdW and 0.16 (18%) in RPBE. On average rev-vdW-DF2 put the 7 from the gas 0.56 eV (77%) too low, the 5 splittings on the surface 0.29 eV (31%) too low and the 3 recombinations 0.28 eV (22%) too high. In rev-vdW-DF2, 29 differences between them of over 0.2 eV (0.87 on average) were 58% off, and 86% had the right sign. So rev-vdW-DF2 missed our pass mark (0.2 eV and 25%, with differences under 50% off and 85% right in sign). RPBE met it. Trends between faces are barely tested. No measured case had a halogen, a precursor or a large ligand, or was on Mo or a silicide.", "In all 26 whole reactions that were checked against tabulated enthalpies (of metal halides, carbonyls and RuO₄), all four methods put the way from the gaseous precursor to the film too far uphill, by a mean 1.6 to 1.9 eV a molecule (47% to 57% of the mean size). Their spread doesn't show this error, and how it's shared among the steps is unknown.", "A random 162 steps were searched again on PET-MAD alone, about three times as hard and from another seed. In rev-vdW-DF2 its top was over 0.1 eV lower (about 14% of a typical barrier) in 24, and that much higher in 11. Only 10 of the lower ones were converged saddles that lead to the products, and those were at most 0.5 eV lower.", "As a test of the program alone, VASP made r²SCAN+rVV10 single points on the same structures for 1099 steps of smaller fragments without spin. Its barriers differed from our DFT code's by a mean 0.004 eV (0.6% of their mean size), and by at most 0.03."], "outcome": "On the lowest proposed path DFT couldn't converge this step's saddle, so the barrier is only an estimate, which may be too high or too low. The top is no stationary point: DFT relaxed it with its reacting coordinates held where PET-MAD's path was highest, and with springs on any other bond within the adsorbate that was about to part. Its distances from the slab were held too, as a first relaxation slid away from that point or was otherwise unsound. ", "in_rev-vdW-DF2": {"apart": {"TaNCl3*": "Ta to 1 N and 2 Ta; Cl to 1 Ta (×2); N to 2 Ta", "H*": "H to 2 Ta", "TaNCl2*": "Ta to 1 N and 4 Ta; Cl to 1 Ta; N to 2 Ta"}, "at_the_top": {"bonds_to_the_slab_Å": {"Ta1–N(s)": [2.02], "Ta1–Ta(s)": [2.94, 2.96], "Cl4–Ta(s)": [3.03], "N5–Ta(s)": [2.03, 2.2]}, "own_bonds_Å": {"Ta1–Cl2": 2.33, "Ta1–Cl3": 2.34, "Ta1–N5": 1.87, "Cl4–H6": 1.31}, "bader_charge_e": -0.83, "bader_charges_e": {"Ta1": 1.99, "Cl2": -0.59, "Cl3": -0.59, "Cl4": -0.36, "N5": -1.45, "H6": 0.18}, "work_function_eV": {"clean": 4.28, "with_it": 4.93}, "d_band_centre_of_the_bonded_atoms_when_clean_eV": 0.9, "largest_move_of_a_slab_atom_Å": 0.16, "wavenumbers_cm-1": "405i 284i 80i 22 61 63 77 93 122 150 162 175 299 347 352 428 841 2177", "structure_Å": "Ta1 0.00 0.00 1.56; Cl2 -1.94 -0.23 2.83; Cl3 1.70 -0.12 3.16; Cl4 -1.59 -4.10 1.81; N5 -0.11 1.61 0.60; H6 -0.53 -3.99 1.04; Ta(s) 0.60 0.64 -1.24; Ta(s) -0.67 -1.96 -0.55; N(s) 1.07 -0.98 0.15; Ta(s) -2.90 -4.61 -0.88; Ta(s) -0.66 3.22 -0.50"}}, "notes": ["HCl* has no energy, as it relaxed to Cl* + H*."], "run_times": ["a search for a fragment's poses with the learned potential PET-MAD (101 atoms): 698 s on 16 vCPUs (Intel Xeon).", "a search for a step's saddles with the learned potential PET-MAD (102 atoms): 2,633 s on 16 vCPUs (Intel Xeon).", "rev-vdW-DF2 search for a saddle and its ends in our DFT code, with the learned potential PET-MAD choosing the steps (102 atoms): 1,159 s on 16 vCPUs (Intel Xeon).", "rev-vdW-DF2 relaxation of a slab in our DFT code (96 atoms): 72 s on 16 vCPUs (AMD EPYC).", "rev-vdW-DF2 single point on a slab in our DFT code, with a search for lower electronic states, 3 runs (96 to 102 atoms): 51 to 2,663 s each on 16 vCPUs (Intel Xeon).", "r²SCAN+rVV10 single point on a slab in our DFT code, with a search for lower electronic states, 2 runs (96 to 102 atoms): 370 to 514 s each on 16 vCPUs (AMD EPYC, Intel Xeon).", "optB88-vdW single point on a slab in our DFT code, with a search for lower electronic states, 2 runs (96 to 102 atoms): 78 to 93 s each on 16 vCPUs (AMD EPYC).", "RPBE single point on a slab in our DFT code, with a search for lower electronic states, 2 runs (96 to 102 atoms): 89 to 153 s each on 16 vCPUs (Intel Xeon).", "rev-vdW-DF2 relaxation of a held top in our DFT code, with the learned potential PET-MAD choosing the steps (102 atoms): 136 s on 16 vCPUs (AMD EPYC).", "rev-vdW-DF2 force constants of an adsorbate by finite differences in our DFT code (102 atoms): 1,452 s on 16 vCPUs (Intel Xeon)."]}